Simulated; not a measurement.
{"formula": "Si2C2H3Cl5", "space_group": "P-1", "property": "spin–orbit splittings at the band edges", "method": {"name": "r²SCAN with spin–orbit coupling", "program": "dft", "known_error": "In our tests on 11 semiconductors with no atom heavier than tellurium, r²SCAN's split-off energies were typically 5% under the measured ones (in Carrier and Wei, arXiv:cond-mat/0403409), while its gaps are usually too narrow, and its spin splittings have had only one test against measurement (Sakano et al., arXiv:1205.3005)."}, "notes": ["The bands, and so the gap, were made self-consistent with spin–orbit coupling, with no atom moved.", "The crystal has an inversion, which with time reversal keeps every level twofold, so no band's spins are split.", "Coordinates of k are in the reciprocal axes of the conventional cell.", "The remaining notes are on the crystal's structure and ground state.", "In a crystal of molecules, the gap in r²SCAN+rVV10 was typically 35 to 45% narrower than by G₀W₀ in our tests."], "values": {"r²SCAN_gap_without_the_coupling_eV": 5.7, "r²SCAN_gap_with_the_coupling_eV": 5.7, "valence_top_at": "zone-boundary point k = (0, 0, 0.5)", "conduction_bottom_at": "Γ", "valence_spin_splitting_meV": 0, "valence_spin_splitting_coefficient_α_eV_Å": 0, "conduction_spin_splitting_meV": 0, "conduction_spin_splitting_coefficient_α_eV_Å": 0}, "structure": {"cell": {"a": 6.124, "b": 8.277, "c": 8.92, "alpha": 90.12, "beta": 82.17, "gamma": 79.84}, "sites": [["Si", "2i", 0.0038, 0.4536, 0.1833], ["Si", "2i", 0.1899, 0.163, 0.7389], ["C", "2i", 0.0195, 0.2983, 0.0288], ["C", "2i", 0.1408, 0.3416, 0.8731], ["H", "2i", 0.1029, 0.1807, 0.0677], ["H", "2i", 0.152, 0.7171, 0.9812], ["H", "2i", 0.3108, 0.3611, 0.8859], ["Cl", "2i", 0.1036, 0.9054, 0.2947], ["Cl", "2i", 0.1532, 0.6271, 0.6228], ["Cl", "2i", 0.3282, 0.4695, 0.2107], ["Cl", "2i", 0.363, 0.2079, 0.5379], ["Cl", "2i", 0.3746, 0.9686, 0.833]], "relaxed_in": "r²SCAN+rVV10", "starting_structure": "a measured one from the Crystallography Open Database"}, "ground_state": {"method": "r²SCAN+rVV10", "program": "dft", "energy_above_hull_meV_per_atom": 32, "magnetic_order": "none"}, "notes_on_the_results": {"notes": ["Without the coupling, neither edge is a threefold level that lies clear of the other bands, so no split-off energy is given."]}, "run_times": {"this_property": ["r²SCAN single point (24 atoms, 24 k-points): 7 s on 4 vCPUs (AMD EPYC).", "r²SCAN single point (24 atoms, 90 k-points): 13 s on 16 vCPUs (Intel Xeon).", "r²SCAN single point with band energies, 2 runs (24 atoms, 24 k-points): 9 s (bands at 14 k-points) and 15 s (bands at 117 k-points) on 16 vCPUs (Intel Xeon).", "r²SCAN+SOC single point with band energies (24 atoms, 24 k-points, with a search for the band edges over many further k-points): 28 s on 16 vCPUs (Intel Xeon).", "Together these used 18 vCPU-minutes."]}}